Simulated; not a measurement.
{"material": "amorphous As₂₇Te₂₉S₂₇Se₁₇", "family": "infrared chalcogenide glasses", "design": {"base": "As", "second": "Se", "second_percent": 17, "third": "Te", "third_percent": 29, "fourth": "S", "fourth_percent": 27}, "nominal_atomic_percent": {"As": 27.0, "S": 27.0, "Se": 17.0, "Te": 29.0}, "method": "One cell of this glass, which learned potentials quenched from the melt and DFT then relaxed. One cell's values scatter about the glass's. The melts were cooled under a load, which was chosen to bring six trial glasses near their measured densities. So fast a quench leaves more disorder than a real glass has, and the composition may really crystallise or unmix. VASP then calculated the cells in r²SCAN+rVV10 at one k-point, without spin. A cell counts as relaxed if no force is over 0.15 eV/Å. A learned potential proposes how the ions follow a strain or a field, and directions in which it slides are pinned. That can leave one cell's modulus a fifth too high. The moduli are Voigt's averages, an upper bound. Neighbours are counted within 0.4 Å of the sum of their covalent radii but not across four-membered rings, and their means are over the atoms. The mean bond length averages each kind of bond's median. The formation energy is from the elements' crystals and molecules, whose runs had their own cutoff and k-meshes, with no correction. The electrons' responses are plain r²SCAN's. The spectrum is of independent electrons on a finer mesh, with the empty bands raised by HSE06's shift. Tauc's line is fitted where α is 100,000 to 400,000 per cm. The index is at 1550 nm, from that spectrum alone. The index leaves out the defects' absorption, below the Tauc gap or under 0.25 eV in r²SCAN. A nearly gapless cell's index can be a fifth from the others'.", "check_against_measurements": {"summary": "Against measurements on chalcogenide films and glasses, this method's mean error, and its root-mean-square error in a change, were: density 3% low and 4% (32 cases, and 1 with no value); Young's modulus 14% low and 20% (32 cases); index 7% high and 11% (18 cases); dielectric constant κ 4% high and 24% (8 cases, and 2 with no value); Tauc gap 22% low and 29% (27 cases). Over amorphous materials of all sorts, they were 1% high and 2% for 50 bond lengths, and 1% high and 13% for 53 coordination numbers. Between like materials the Tauc gap did no better than predicting no change. There were too few cases to judge dielectric constant κ. No formation energy or thermal conductivity was compared.", "properties": {"density": {"bar": "met", "least_change_taken_as_resolved": "10%"}, "Young's modulus": {"bar": "missed, with an error in a change of 20%, against a bar of 13% and 44% for predicting no change", "least_change_taken_as_resolved": "22%"}, "refractive index": {"bar": "missed, with an error in a change of 11%, against a bar of 3.5% and 22% for predicting no change", "least_change_taken_as_resolved": "13%"}, "mean bond length": {"bar": "missed, with an error in a change of 2.7% among films, against a bar of 2% and 22% for predicting no change", "least_change_taken_as_resolved": "4%"}, "mean coordination number": {"bar": "missed, with an error in a change of 13% (15% among films), against a bar of 10% and 69% for predicting no change", "least_change_taken_as_resolved": "17%"}}, "failed": {"Tauc gap, between like materials": "an error in a change of 29%, against a bar of 9% and 24% for predicting no change"}}, "atoms_in_the_cell": {"As": 28, "S": 28, "Se": 17, "Te": 30}, "density_g_per_cm3": 4.421, "mean_coordination": 2.291, "mean_bond_length_angstrom": 2.468, "formation_energy_ev_per_atom": 0.022, "refractive_index": 3.36, "tauc_gap_ev": 1.042, "hse06_gap_between_levels_at_gamma_ev": 0.478, "failures": ["It gave no response to a field. Its gap in r²SCAN is under 0.25 eV, which is too narrow for a finite field.", "It gave no elastic constants. The learned potential, which proposes the ions' moves, kept sliding into other minima."], "structure_from_the_learned_potential": {"cubic_cell_side_angstrom": 14.498, "positions_angstrom": {"As": [[4.112, 5.01, 9.92], [12.327, 6.879, 0.164], [7.507, 8.125, 1.28], [7.032, 13.093, 2.858], [2.514, 6.515, 4.768], [4.319, 10.185, 0.369], [12.075, 0.934, 4.613], [5.835, 1.863, 9.824], [12.878, 12.695, 6.29], [12.051, 5.262, 8.599], [1.713, 10.732, 9.246], [13.08, 1.816, 13.788], [0.926, 13.615, 11.003], [9.688, 4.449, 6.105], [10.05, 3.326, 11.349], [6.73, 5.565, 4.357], [8.865, 2.701, 14.472], [0.143, 8.071, 8.319], [6.605, 14.229, 14.159], [5.579, 11.933, 6.007], [2.419, 7.332, 13.034], [0.729, 0.23, 1.627], [3.76, 13.184, 4.76], [9.74, 11.21, 4.857], [9.24, 6.534, 13.573], [3.077, 9.945, 3.678], [11.559, 11.94, 1.916], [3.332, 13.957, 8.46]], "S": [[13.476, 14.345, 0.309], [11.072, 5.149, 13.967], [1.721, 8.522, 9.834], [6.629, 14.338, 4.619], [3.034, 0.159, 6.294], [3.991, 4.013, 11.963], [7.163, 8.856, 13.72], [1.736, 7.536, 0.679], [7.868, 5.904, 6.258], [7.931, 5.918, 0.847], [6.326, 0.715, 7.927], [1.092, 13.693, 8.723], [8.231, 3.889, 12.559], [0.657, 11.372, 11.223], [2.96, 6.762, 7.043], [3.321, 9.381, 12.959], [11.097, 14.093, 6.209], [9.796, 0.957, 13.547], [12.655, 8.259, 9.534], [9.783, 10.776, 2.606], [4.769, 6.977, 10.617], [12.861, 3.041, 1.197], [1.415, 8.425, 4.212], [5.04, 0.295, 12.619], [0.157, 10.385, 7.718], [2.469, 10.715, 1.592], [2.04, 11.643, 4.826], [11.874, 10.773, 5.612]], "Se": [[5.086, 13.399, 1.368], [6.641, 1.921, 0.604], [13.752, 13.739, 4.277], [10.577, 12.028, 14.21], [11.4, 6.112, 6.427], [14.436, 2.333, 2.605], [4.002, 10.116, 6.741], [10.46, 8.329, 0.304], [3.416, 1.702, 9.377], [5.495, 7.655, 4.631], [6.333, 4.107, 9.136], [12.859, 6.136, 2.446], [2.342, 0.781, 14.476], [0.385, 5.449, 5.336], [6.274, 11.007, 3.874], [9.192, 8.907, 5.173], [9.829, 4.223, 3.758]], "Te": [[1.466, 5.274, 1.484], [9.194, 0.833, 10.818], [6.254, 12.34, 9.85], [1.302, 3.129, 5.908], [8.762, 0.822, 8.004], [5.177, 7.867, 7.234], [4.237, 12.65, 11.884], [8.399, 1.942, 4.134], [13.605, 5.209, 11.603], [12.414, 2.727, 7.853], [10.626, 11.588, 10.095], [13.473, 10.001, 1.774], [1.057, 2.522, 13.073], [9.079, 10.058, 11.959], [6.777, 9.715, 10.492], [9.521, 5.125, 9.526], [12.387, 8.329, 3.671], [4.84, 7.824, 1.537], [4.078, 4.355, 1.076], [10.274, 0.502, 2.676], [8.735, 11.946, 7.965], [3.308, 2.845, 4.018], [12.513, 11.393, 12.605], [13.204, 8.007, 11.845], [4.784, 5.939, 13.311], [5.431, 3.636, 5.651], [12.862, 14.32, 10.943], [14.035, 2.254, 10.079], [0.895, 5.347, 9.522], [8.294, 9.136, 7.618]]}}, "structure_relaxed_by_dft": {"cubic_cell_side_angstrom": 14.529, "positions_angstrom": {"As": [[3.662, 5.338, 10.024], [12.464, 6.703, 0.328], [7.922, 8.136, 1.349], [7.077, 12.991, 2.803], [2.75, 6.567, 4.93], [4.446, 10.389, 0.722], [11.743, 1.059, 4.456], [5.639, 2.178, 9.81], [12.543, 12.993, 6.341], [12.068, 4.754, 8.328], [1.456, 10.622, 9.181], [13.09, 1.874, 13.706], [0.907, 13.622, 10.912], [9.847, 4.234, 5.65], [10.149, 3.157, 11.247], [7.134, 5.554, 4.022], [8.894, 2.832, 14.419], [13.835, 8.359, 8.408], [6.559, 14.516, 14.384], [5.72, 11.804, 6.151], [2.393, 7.71, 13.351], [0.559, 0.005, 1.506], [3.826, 13.057, 4.919], [9.801, 11.091, 4.864], [9.484, 6.425, 13.427], [3.112, 9.953, 4.004], [11.633, 11.784, 1.851], [3.404, 14.029, 8.478]], "S": [[13.297, 14.389, 0.182], [11.215, 5.052, 13.929], [1.146, 8.362, 9.651], [7.134, 14.183, 4.684], [3.145, 0.151, 6.31], [3.76, 4.31, 12.035], [7.327, 9.439, 14.133], [1.886, 7.71, 1.05], [7.995, 5.567, 6.121], [7.848, 6.018, 0.446], [6.165, 1.006, 7.951], [1.171, 13.558, 8.656], [8.422, 4.032, 12.442], [0.916, 11.356, 11.293], [3.121, 6.837, 7.153], [3.4, 9.71, 13.314], [10.659, 14.123, 5.833], [9.762, 1.034, 13.518], [12.179, 8.12, 10.038], [9.832, 10.696, 2.585], [4.165, 7.373, 10.488], [12.922, 2.983, 1.148], [1.472, 8.416, 4.428], [5.102, 0.376, 12.676], [14.005, 10.634, 8.137], [2.59, 10.85, 1.946], [2.068, 11.627, 5.174], [12.012, 10.948, 5.395]], "Se": [[5.083, 13.857, 1.665], [6.526, 2.338, 0.261], [13.74, 14.212, 4.619], [10.663, 11.781, 14.106], [11.571, 5.876, 6.283], [0.072, 2.277, 2.422], [4.22, 10.108, 7.044], [10.559, 8.213, 0.389], [3.249, 1.707, 9.495], [5.744, 7.683, 4.764], [5.71, 4.491, 8.951], [12.833, 5.978, 2.625], [2.204, 0.412, 14.397], [0.683, 5.335, 5.413], [6.368, 10.937, 3.926], [9.454, 8.745, 5.294], [9.546, 4.498, 3.318]], "Te": [[1.368, 5.402, 1.443], [9.037, 0.789, 10.866], [6.309, 12.304, 10.081], [1.809, 3.083, 5.814], [8.602, 0.758, 8.05], [5.429, 7.806, 7.268], [4.297, 12.752, 12.019], [8.294, 1.711, 3.762], [0.05, 5.352, 12.131], [12.818, 2.412, 7.444], [10.436, 11.667, 10.306], [13.576, 9.921, 1.741], [1.093, 2.453, 13.109], [9.043, 9.828, 12.223], [6.723, 9.674, 10.665], [9.539, 4.724, 9.216], [12.455, 8.28, 3.681], [5.108, 7.936, 1.559], [4.024, 4.494, 1.151], [10.34, 0.471, 2.302], [8.893, 11.928, 8.014], [3.56, 2.62, 3.71], [12.777, 11.296, 12.699], [13.141, 8.464, 12.171], [4.655, 6.17, 13.445], [5.769, 3.559, 5.158], [12.841, 14.218, 10.775], [14.065, 2.126, 9.921], [0.472, 5.182, 9.517], [8.52, 9.042, 7.7]]}}, "run_times": ["melt and quench on a learned NEP in LAMMPS, and an anneal on PET-MAD-S 1.6, 6 runs (97 to 103 atoms): 981 to 1,381 s each on 4 vCPUs (AMD EPYC).", "r²SCAN+rVV10 relaxation in VASP, 6 runs (97 to 103 atoms): 823 to 4,150 s each on 16 vCPUs (AMD EPYC, Intel Xeon).", "r²SCAN response to a field in VASP, 3 runs (97 to 103 atoms): 1,372 to 3,245 s each on 16 vCPUs (AMD EPYC, Intel Xeon).", "r²SCAN+rVV10 force constants in VASP, 3 runs (97 to 103 atoms): 510 to 738 s each on 16 vCPUs (AMD EPYC, Intel Xeon).", "r²SCAN+rVV10 elastic constants in VASP, 5 runs (97 to 103 atoms): 856 to 1,367 s each on 16 vCPUs (AMD EPYC, Intel Xeon).", "HSE06 levels in VASP, 4 runs (97 to 103 atoms): 167 to 310 s each on 16 vCPUs (AMD EPYC, Intel Xeon).", "r²SCAN optical spectrum in VASP, 4 runs (97 to 103 atoms): 589 to 1,054 s each on 16 vCPUs (AMD EPYC, Intel Xeon).", "r²SCAN response to a field in VASP, with no result: 111 s on 16 vCPUs (AMD EPYC).", "r²SCAN+rVV10 elastic constants in VASP, with no result: 553 s on 16 vCPUs (Intel Xeon)."]}